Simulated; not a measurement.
{"title": "HF breaking the Si–O back bond of (*O)₃SiF, with H₂O as the proton's relay, on α-cristobalite SiO₂(101) with 4.9 single silanols per nm² (strained by +2%)", "sort": "cleavage of a back bond", "process": "chemical etching, by neutral molecules or atoms in a vacuum, with no ions, light or solvent", "equation": "(*O)₃SiF + HF(g) + H₂O(g) → (*O)₂SiF₂ + *OH + H₂O(g)", "notation": "A star marks an atom that is bound to the rest of the solid, a dot a dangling bond, and (g) one molecule or atom in the gas.", "surface": "α-cristobalite SiO₂(101) with 4.9 single silanols per nm². The slab was stretched by 2% along both directions of its plane, and its held atoms kept their heights. On the reacting Si atom, F took the place of OH.", "molecules": ["HF, hydrogen fluoride", "H₂O, water"], "series": [{"series": "A molecule breaks one of a surface atom's bonds (the etchant: HF; the surface: α-cristobalite SiO₂(101) with 4.9 single silanols per nm²; the site: 1; the bond: to *O (a back bond); the atom's end groups: F; the atom's bonds to the solid: 3; the strain, in %: 2)", "what_changes": "the proton's relay", "here": "H₂O"}, {"series": "A molecule breaks one of a surface atom's bonds (the etchant: HF; the proton's relay: H₂O; the surface: α-cristobalite SiO₂(101) with 4.9 single silanols per nm²; the site: 1; the bond: to *O (a back bond); the atom's end groups: F; the atom's bonds to the solid: 3)", "what_changes": "the strain, in %", "here": "2"}], "method": {"slab": "The slab was cut from the bulk crystal, with two sheets of tetrahedra. Its lowest layers are held at the bulk's places, and their cut bonds are capped with H. Its top was annealed with the learned potential PET-MAD-S 1.6, and r²SCAN+rVV10 then chose among several forms. For this record DFT relaxed all but the 40 held atoms of the slab's 111 (Si₃₂H₁₅O₆₃F), in a periodic cell of 13.11 by 13.11 Å at 99° (1.70 nm²) that is 25 Å high. The cell's sides and the held atoms' places were set beforehand, with our DFT code, another plane-wave PAW code.", "dft": "Plane-wave PAW DFT in VASP 6.6.1, with a cutoff of 500 eV, the Γ point alone, Gaussian smearing of 0.01 eV and a dipole correction. Each gas is one molecule in a box, at the same cutoff. The PAW datasets are VASP's F_GW_new, H_GW, O_GW_new and Si, whose projectors are applied in real space on slabs. Structures were converged on r²SCAN+rVV10's own forces, to 0.03 eV/Å unless a doubt says otherwise, by our optimiser, in which a learned potential only chooses the next point. Each energy is then a single point from a fresh start, with its total moment held at a whole number. Where a closed shell on a slab had orbitals that polarise easily, or a narrow gap, a start with opposed moments was tried too, and a triplet if that won, if the gap was narrow or, in r²SCAN+rVV10, if one atom had filled and empty levels close together. A molecule with a small gap was tried at other total moments. Other methods began from r²SCAN+rVV10's moments, and on a slab kept an open shell's total. The lowest state is given, and that search can miss a lower one. The values in HSE06-D3(BJ), rev-vdW-DF2 and RPBE are such single points on r²SCAN+rVV10's structures, and not those methods' own minima or saddles. RPBE has no dispersion term, so can put a state that dispersion binds, as it does a large adsorbed molecule, far too high. Short launches in RPBE start each run, seed its spins, and print the charges of r²SCAN+rVV10's orbitals, which they then hold still. Their energies and forces, of which VASP can warn, aren't used. HSE06's exact exchange is on VASP's coarser grid (PRECFOCK = Fast), which by an estimate puts about 1% of such cases off by 0.02 to 0.05 eV, or over 10% of a small value.", "search": "Paths were searched with the potential PET-MAD (PET-MAD-S 1.6, learned from r²SCAN without spin), with D3(BJ) added. From 3 choices of reacting atoms it relaxed 223 poses with the bonds half made, tried to climb from 31 of them to saddles, and drove the bonds from 16 other starts, and found 22 paths, repeats included. 8 of the lowest paths were then tried in DFT. The record gives one that runs downhill from the gas if there is one, and otherwise the lowest, preferring those without side reactions. Each saddle has a negative curvature in DFT, and was followed down on both sides. A lower path, or another reaction altogether, may exist. Any barrier between the gas and the path's start wasn't searched for in DFT. Beside those counts, a second search from 40 new starts, with another learned potential, offered DFT two further paths. The lowest product was also sought by a second search, from new starts. Adsorbed forms were then sought again, by 236 relaxations on PET-MAD, this time also keeping those in which a proton passes to a base. DFT relaxed none of the new forms.", "clusters": "A value “on a cluster” is the slab's in HSE06-D3(BJ), plus the named method's less HSE06-D3(BJ)'s on H8F2O4Si2, which is cut from each structure around the reacting atoms, with H on its 5 cut bonds. A gas is its own cluster. Those runs are PySCF's, all-electron and scalar-relativistic (X2C), with density fitting and no counterpoise correction. The functionals are in x2c-TZVPPall with added diffuse functions, and the VV10 and rVV10 terms are evaluated on densities that were converged without them. CCSD(T) is on restricted Hartree–Fock orbitals in x2c-TZVPPall, with a frozen core, and without the empty natural orbitals that MP2 and HSE06 hardly fill. MP2 adds those orbitals and the step to x2c-QZVPPall with diffuse functions, without extrapolating. Whatever the cluster leaves out, such as most of a molecule's binding by dispersion, stays the hybrid's. As a test of the cut, the change from r²SCAN+rVV10 to HSE06-D3(BJ) in the barrier differs by 0.00 eV between cluster and slab, or 0% of that value. In six steps of deposition, ωB97M-V's values on a cluster lay a mean 0.07 eV (6%) from its values on the whole slab in our DFT code, mostly binding more, and 0.19 eV (25%) for one adsorption.", "zero_point_terms": "They are harmonic, from the vibrations of 11 atoms at and around the reacting bonds, with all the others held. DFT's are from central differences of 0.03 Å, which soften the turning of an X–H, so that a free H₂'s or HF's reads up to about 200i cm⁻¹. "}, "known_errors": ["Where 17 saddles from the same search were set against experiments, mostly for small molecules on silicon and metals, r²SCAN+rVV10's energy from the gas was off by 0.38 eV on average (70% of their mean size), and too low in 16. Against seven measured activation energies of eliminations from silanes, halodisilanes and germanes in the gas, r²SCAN+rVV10 with zero-point terms was off by 0.18 eV on average (8%), and missed our mark on the changes between like reactions (0.28 eV off, or about 100% of their mean size). On those molecules ωB97M-V (7%) and CCSD(T) (5%) met our marks. The highest step of one atom's removal didn't predict the measured activation energies of eight whole etches of Si and SiO₂, and missed our mark. Three of those, all by halogens or their atoms, had a stage for which no path to a stable product was found, and the other five were off by 0.8 eV on average (about 80%). These checks, and any counts of repeated searches, are from calculations in our DFT code, another code. The quickest 26 of 28 steps that were searched afresh in both codes had the same sort of outcome, though in one a search found only a part of the path. Their r²SCAN+rVV10 barriers and other energies differed by a mean 0.018 eV (under 2%), and by at most 0.05 eV but for two reaction energies (0.13 and 0.28 eV), whose searches probably found different products. The other 2 weren't compared.", "In a random 44 steps with a whole barrier, a harder search from another seed moved that by a mean 0.04 eV (3%), and lowered no highest saddle by over 0.05 eV, but in two it found only a barrier 0.3 or 0.5 eV (5 or 48%) higher. Of eight with a partial or stray path, it lowered one by 1.05 eV (75% of those barriers' mean). Of 11 with no barrier, it gave a saddle in one. ", "Energies are electronic ones, extrapolated to no smearing, with no zero-point, thermal or entropy terms and no spin–orbit coupling. They hold for this slab and coverage, and the slab's size wasn't varied for this case.", "A lower adsorbed form may still lie nearby. "], "doubts": ["Some of these results are doubtful; see the notes after them."], "reacting_bonds": {"mechanism_searched": "The reacting Si atom gains F, and the O atom from which it parts gains H. The proton goes by way of H₂O, which takes it and gives up one of its own.", "site_and_mechanism": "by a relay", "bonds_to_form": ["Si81–F112", "O114–H113", "O85–H115"], "bonds_to_break": ["F112–H113", "O114–H115", "Si81–O85"]}, "outcome": "One saddle was found on the path. The step's largest rise is from the adsorbed complex to the products apart.", "values": [{"quantity": "barrier", "definition": "The energy of the saddle less that of the adsorbed complex. The path itself starts 0.45 eV above the latter, and no barrier between those two was calculated.", "eV": {"r²SCAN+rVV10": 1.14, "CCSD(T) on a cluster": 1.38, "HSE06-D3(BJ)": 1.32, "rev-vdW-DF2": 1.16, "RPBE": 1.49, "ωB97M-V on a cluster": 1.25}, "agreement": "The slab's 3 methods with dispersion span 0.18 eV, or 16% of r²SCAN+rVV10's value.", "zero_point_term_to_add_eV": {"r²SCAN+rVV10": 0.01}}, {"quantity": "saddle's energy from the gas", "definition": "The energy of the saddle less that of the reactants apart. It's negative where the saddle lies below the gas's level.", "eV": {"r²SCAN+rVV10": -0.21, "CCSD(T) on a cluster": 0.2, "HSE06-D3(BJ)": 0.03, "rev-vdW-DF2": -0.09, "RPBE": 0.73, "ωB97M-V on a cluster": 0.02}, "agreement": "The slab's 3 methods with dispersion lie on both sides of zero, and span 0.24 eV, or 114% of r²SCAN+rVV10's value. RPBE, without dispersion, has the opposite sign to r²SCAN+rVV10. CCSD(T) on a cluster has the opposite sign to r²SCAN+rVV10.", "zero_point_term_to_add_eV": {"r²SCAN+rVV10": 0.19}}, {"quantity": "reverse barrier", "definition": "The energy of the saddle less that of the path's end.", "eV": {"r²SCAN+rVV10": 0.54, "CCSD(T) on a cluster": 0.71, "HSE06-D3(BJ)": 0.58, "rev-vdW-DF2": 0.45, "RPBE": 0.59, "ωB97M-V on a cluster": 0.6}, "agreement": "The slab's 3 methods with dispersion span 0.13 eV, or 24% of r²SCAN+rVV10's value.", "zero_point_term_to_add_eV": {"r²SCAN+rVV10": -0.02}}, {"quantity": "largest rise", "definition": "Each method's own largest rise from one state to a later one, between the reactants and the products, among the states that it calculated. In r²SCAN+rVV10 it's from the adsorbed complex to the products apart. In r²SCAN+rVV10 its surface after the step lies 0.28 eV above the lowest product found, so a better way to the gas may need up to that much less.", "eV": {"r²SCAN+rVV10": 1.18, "CCSD(T) on a cluster": 1.38, "HSE06-D3(BJ)": 1.32, "rev-vdW-DF2": 1.27, "RPBE": 1.49, "ωB97M-V on a cluster": 1.25}, "agreement": "The slab's 3 methods with dispersion span 0.14 eV, or 12% of r²SCAN+rVV10's value.", "zero_point_term_to_add_eV": {"r²SCAN+rVV10": -0.08}}, {"quantity": "adsorption energy", "definition": "The energy of the adsorbed complex less that of the reactants apart. It's negative where the gas binds, before it reacts. Only places near the reacting sites were searched.", "eV": {"r²SCAN+rVV10": -1.35, "CCSD(T) on a cluster": -1.18, "HSE06-D3(BJ)": -1.28, "rev-vdW-DF2": -1.25, "RPBE": -0.76, "ωB97M-V on a cluster": -1.24}, "agreement": "The slab's 3 methods with dispersion agree on the sign, and span 0.10 eV, or 7% of r²SCAN+rVV10's value. RPBE, without dispersion, has the same sign as r²SCAN+rVV10.", "zero_point_term_to_add_eV": {"r²SCAN+rVV10": 0.18}}, {"quantity": "reaction energy", "definition": "The energy of the products apart less that of the reactants apart. It's negative where the step releases energy. The surface after was relaxed from this path's end, and may not be in its lowest form.", "eV": {"r²SCAN+rVV10": -0.17, "CCSD(T) on a cluster": 0.03, "HSE06-D3(BJ)": 0.02, "rev-vdW-DF2": 0.02, "RPBE": 0.49, "ωB97M-V on a cluster": -0.02}, "agreement": "The slab's 3 methods with dispersion lie on both sides of zero, and span 0.19 eV, or 112% of r²SCAN+rVV10's value. RPBE, without dispersion, has the opposite sign to r²SCAN+rVV10.", "zero_point_term_to_add_eV": {"r²SCAN+rVV10": 0.1}}, {"quantity": "reaction energy to the lowest product found", "definition": "The same equation's energy, to the lowest product of a separate search over sites and conformers, which a learned potential proposed and DFT relaxed. No path to that product was calculated. This case's series take this value. Its route or site: by a relay. In it O57 is bonded to H115 and Si53; Si81 is bonded to F112, F111, O78 and O85; F112 is bonded to Si81; H115 is bonded to O57.", "eV": {"r²SCAN+rVV10": -0.45, "HSE06-D3(BJ)": -0.28, "rev-vdW-DF2": -0.34, "RPBE": -0.05}, "agreement": "The slab's 3 methods with dispersion agree on the sign, and span 0.17 eV, or 38% of r²SCAN+rVV10's value. RPBE, without dispersion, has the same sign as r²SCAN+rVV10."}, {"quantity": "reaction energy before anything leaves", "definition": "The energy of the path's end less that of the reactants apart.", "eV": {"r²SCAN+rVV10": -0.75, "CCSD(T) on a cluster": -0.51, "HSE06-D3(BJ)": -0.55, "rev-vdW-DF2": -0.54, "RPBE": 0.13, "ωB97M-V on a cluster": -0.59}, "agreement": "The slab's 3 methods with dispersion agree on the sign, and span 0.21 eV, or 28% of r²SCAN+rVV10's value. RPBE, without dispersion, has the opposite sign to r²SCAN+rVV10.", "zero_point_term_to_add_eV": {"r²SCAN+rVV10": 0.2}}, {"quantity": "desorption energy of what leaves", "definition": "The energy of the products apart less that of the path's end. It includes the surface's relaxation afterwards, and no barrier to it was searched for. In r²SCAN+rVV10 its surface after the step lies 0.28 eV above the lowest product found, so a better way to the gas may need up to that much less.", "eV": {"r²SCAN+rVV10": 0.58, "CCSD(T) on a cluster": 0.54, "HSE06-D3(BJ)": 0.57, "rev-vdW-DF2": 0.56, "RPBE": 0.36, "ωB97M-V on a cluster": 0.57}, "agreement": "The slab's 3 methods with dispersion agree on the sign, and span 0.02 eV, or 3% of r²SCAN+rVV10's value. RPBE, without dispersion, has the same sign as r²SCAN+rVV10.", "zero_point_term_to_add_eV": {"r²SCAN+rVV10": -0.1}}], "rate_constants": {"about": "log₁₀ of rates in s⁻¹ over one saddle at one site, by harmonic transition-state theory. Each takes its method's energies, and r²SCAN+rVV10's quantum vibrations of the atoms that the zero-point terms cover, with those under 50 cm⁻¹ raised to that. The spread is that of the methods with dispersion. It isn't the whole error, since tunnelling, other paths, anharmonic motion and the other atoms' entropy are left out. None is given where a barrier is too low for the theory, or from a molecule that the method binds by under 3kT. They haven't been checked against measurements, and aren't rates of growth or etching.", "tables": [{"of": "From the adsorbed complex over the saddle. The molecule can desorb instead, so this doesn't rank gases by how readily they react.", "rates": [{"celsius": 25, "log10_per_second": {"r²SCAN+rVV10": -7.9, "CCSD(T) on a cluster": -11.8, "HSE06-D3(BJ)": -10.8, "rev-vdW-DF2": -8.1, "RPBE": -13.7, "ωB97M-V on a cluster": -9.7}, "spread_in_decades": 3.9}, {"celsius": 250, "log10_per_second": {"r²SCAN+rVV10": 0.2, "CCSD(T) on a cluster": -2.0, "HSE06-D3(BJ)": -1.4, "rev-vdW-DF2": 0.1, "RPBE": -3.1, "ωB97M-V on a cluster": -0.8}, "spread_in_decades": 2.2}, {"celsius": 600, "log10_per_second": {"r²SCAN+rVV10": 4.5, "CCSD(T) on a cluster": 3.2, "HSE06-D3(BJ)": 3.5, "rev-vdW-DF2": 4.4, "RPBE": 2.5, "ωB97M-V on a cluster": 3.9}, "spread_in_decades": 1.3}]}, {"of": "Backwards from the path's end over the saddle. The molecule can desorb instead, so this doesn't rank gases by how readily they react.", "rates": [{"celsius": 25, "log10_per_second": {"r²SCAN+rVV10": 2.9, "CCSD(T) on a cluster": 0.1, "HSE06-D3(BJ)": 2.2, "rev-vdW-DF2": 4.6, "RPBE": 2.1, "ωB97M-V on a cluster": 1.9}, "spread_in_decades": 4.5}, {"celsius": 250, "log10_per_second": {"r²SCAN+rVV10": 6.5, "CCSD(T) on a cluster": 4.9, "HSE06-D3(BJ)": 6.1, "rev-vdW-DF2": 7.4, "RPBE": 6.0, "ωB97M-V on a cluster": 5.9}, "spread_in_decades": 2.5}, {"celsius": 600, "log10_per_second": {"r²SCAN+rVV10": 8.3, "CCSD(T) on a cluster": 7.3, "HSE06-D3(BJ)": 8.1, "rev-vdW-DF2": 8.9, "RPBE": 8.0, "ωB97M-V on a cluster": 8.0}, "spread_in_decades": 1.6}]}]}, "states": {"about": "All of these are r²SCAN+rVV10's, unless a key names another method. An atom's number is its place in the cell, and a bonded neighbour is any atom within about 1.3 times the sum of the covalent radii, which at a saddle can be a mere contact. Energies count from the surface before the step, with any arriving gas far away. An imaginary wavenumber is from DFT's curvature along a direction that the optimiser's model gave, so its size is roughly a lower limit. Stiff vibrations are the harmonic ones above 1300 cm⁻¹, of the atoms around the reacting bonds alone. A slab's gap and edges are those of the whole thin slab at its k-points, surface states and underside included, so they aren't the material's own. Where a molecule has no bound empty level, its LUMO is a state of its box. The dipole is the whole cell's, and is positive where its positive end is on top. Bader's charges are from VASP's smooth valence density, in basins that critic2 found, and in tests lay up to 0.23 e from those of our DFT code (about 6% of Si's, and 10% of H's). ", "in_order": [{"state": "the surface before the step", "is": "a minimum", "lengths_Å": {"Si81–O85": 1.61}, "bonded_neighbours_Å": {"Si81": "F111 1.58, O85 1.61, O57 1.61, O78 1.61", "O85": "Si81 1.61, Si61 1.62"}, "bader_charges_e": {"Si81": 3.26, "O85": -1.62}, "gap_eV": {"r²SCAN+rVV10": 6.6, "HSE06-D3(BJ)": 7.63}, "band_edges_from_the_vacuum_eV": {"r²SCAN+rVV10": {"highest_filled": -8.14, "lowest_empty": -1.54}, "HSE06-D3(BJ)": {"highest_filled": -9.05, "lowest_empty": -1.42}}, "dipole_e_Å": -0.04, "angles_deg": {"Si81–O85–Si61": 143}}, {"state": "the first arriving gas", "is": "a molecule of HF", "lengths_Å": {"F112–H113": 0.92}, "stiff_vibrations_per_cm": [4055], "bonded_neighbours_Å": {"F112": "H113 0.92", "H113": "F112 0.92"}, "bader_charges_e": {"F112": -0.77, "H113": 0.77}, "homo_lumo_gap_eV": {"r²SCAN+rVV10": 9.72, "HSE06-D3(BJ)": 10.73}}, {"state": "the second arriving gas", "is": "a molecule of H₂O", "lengths_Å": {"O114–H115": 0.96}, "stiff_vibrations_per_cm": [1629, 3778, 3882], "bonded_neighbours_Å": {"O114": "H115 0.96, H116 0.96", "H115": "O114 0.96"}, "bader_charges_e": {"O114": -1.25, "H115": 0.62}, "homo_lumo_gap_eV": {"r²SCAN+rVV10": 7.19, "HSE06-D3(BJ)": 7.95}}, {"state": "the adsorbed complex", "is": "a minimum off the path, the lowest that was found with the gas whole, which may lie at another site", "energy_eV": -1.35, "lengths_Å": {"O114–H113": 1.46, "F112–H113": 0.99, "O114–H115": 0.97, "F112–H103": 1.76, "H116–O105": 1.82}, "stiff_vibrations_per_cm": [1644, 2695, 3497, 3758], "bonded_neighbours_Å": {"H103": "O99 0.97", "O105": "H108 0.96, Si82 1.64", "F112": "H113 0.99", "H113": "F112 0.99", "O114": "H115 0.97, H116 0.98", "H115": "O114 0.97", "H116": "O114 0.98"}, "bader_charges_e": {"H103": 0.71, "O105": -1.48, "F112": -0.84, "H113": 0.78, "O114": -1.34, "H115": 0.67, "H116": 0.71, "sum over the atoms from the gas": -0.02}, "gap_eV": {"r²SCAN+rVV10": 6.56, "HSE06-D3(BJ)": 7.59}, "dipole_e_Å": -0.04}, {"state": "the path's start", "is": "a minimum", "energy_eV": -0.9, "lengths_Å": {"Si81–F112": 3.64, "O114–H113": 1.6, "O85–H115": 2.68, "F112–H113": 0.96, "O114–H115": 0.96, "Si81–O85": 1.61}}, {"state": "the saddle", "is": "a saddle", "energy_eV": -0.21, "lengths_Å": {"Si81–F112": 1.78, "O114–H113": 1.03, "O85–H115": 1.63, "F112–H113": 1.49, "O114–H115": 1.02, "Si81–O85": 1.72}, "angles_deg": {"H113–F112–Si81": 122, "O85–Si81–F112": 85, "F112–H113–O114": 146, "H115–O114–H113": 93, "O114–H115–O85": 148, "Si81–O85–H115": 113}, "imaginary_wavenumber_per_cm": 200, "stiff_vibrations_per_cm": [1322, 1536, 1740, 2693, 2939, 3069], "bonded_neighbours_Å": {"Si81": "F111 1.64, F112 1.78, O57 1.64, O78 1.69, O85 1.72", "O85": "Si61 1.63, Si81 1.72", "F112": "Si81 1.78", "H113": "O114 1.03", "O114": "H116 1.01, H115 1.02, H113 1.03", "H115": "O114 1.02"}, "bader_charges_e": {"Si81": 3.28, "O85": -1.59, "F112": -0.84, "H113": 0.73, "O114": -1.34, "H115": 0.68}, "gap_eV": {"r²SCAN+rVV10": 6.05, "HSE06-D3(BJ)": 7.04}, "dipole_e_Å": 0.28}, {"state": "the path's end", "is": "a minimum", "energy_eV": -0.75, "lengths_Å": {"Si81–F112": 1.58, "O114–H113": 0.96, "O85–H115": 0.99, "F112–H113": 3.01, "O114–H115": 1.76, "Si81–O85": 2.6}, "stiff_vibrations_per_cm": [1645, 3339, 3588, 3827], "bonded_neighbours_Å": {"Si81": "F112 1.58, F111 1.60, O57 1.60, O78 1.61", "O85": "H115 0.99, Si61 1.61", "F112": "Si81 1.58", "H113": "O114 0.96", "O114": "H113 0.96, H116 0.97", "H115": "O85 0.99"}, "bader_charges_e": {"Si81": 3.27, "O85": -1.5, "F112": -0.84, "H113": 0.64, "O114": -1.3, "H115": 0.7}, "gap_eV": {"r²SCAN+rVV10": 6.43, "HSE06-D3(BJ)": 7.41}, "dipole_e_Å": 0.22}, {"state": "the surface after the step", "is": "a minimum", "lengths_Å": {"Si81–F112": 1.58, "O85–H115": 0.96, "Si81–O85": 2.77}, "stiff_vibrations_per_cm": [3848], "bonded_neighbours_Å": {"Si81": "F112 1.58, F111 1.59, O57 1.60, O78 1.61", "O85": "H115 0.96, Si61 1.62", "F112": "Si81 1.58", "H115": "O85 0.96"}, "bader_charges_e": {"Si81": 3.26, "O85": -1.48, "F112": -0.84, "H115": 0.69}, "gap_eV": {"r²SCAN+rVV10": 6.55, "HSE06-D3(BJ)": 7.58}, "band_edges_from_the_vacuum_eV": {"r²SCAN+rVV10": {"highest_filled": -8.04, "lowest_empty": -1.48}, "HSE06-D3(BJ)": {"highest_filled": -8.96, "lowest_empty": -1.37}}, "dipole_e_Å": 0.03}, {"state": "the leaving gas", "is": "a molecule of H₂O", "lengths_Å": {"O114–H113": 0.96}, "stiff_vibrations_per_cm": [1629, 3779, 3883], "bonded_neighbours_Å": {"H113": "O114 0.96", "O114": "H116 0.96, H113 0.96"}, "bader_charges_e": {"H113": 0.62, "O114": -1.23}, "homo_lumo_gap_eV": {"r²SCAN+rVV10": 7.2, "HSE06-D3(BJ)": 7.95}}]}, "structures": {"about": "Positions in Å of the reacting groups and the atoms that hold them, with the vacuum along +z. The minima and saddles are r²SCAN+rVV10's. The slab is periodic in its plane, so two bonded atoms may be printed a cell apart.", "the path's start": "O57 5.55 11.33 11.75; Si61 7.53 14.40 11.82; O78 3.91 13.28 12.39; Si81 5.30 12.55 12.77; O85 6.50 13.63 12.80; F111 5.14 12.00 14.24; F112 8.43 11.88 14.52; H113 8.33 12.76 14.88; O114 8.34 14.29 15.35; H115 7.61 14.77 14.95; H116 9.15 14.61 14.89", "the saddle": "O57 5.61 11.34 11.85; Si61 7.47 14.43 11.79; O78 4.18 13.37 12.25; Si81 5.40 12.48 13.01; O85 6.49 13.79 12.92; F111 4.37 12.12 14.23; F112 6.61 11.74 14.09; H113 7.68 12.55 14.72; O114 8.02 13.50 14.94; H115 7.42 13.94 14.25; H116 8.97 13.69 14.65", "the path's end": "O57 5.61 11.38 11.79; Si61 7.61 14.51 11.76; O78 3.83 13.22 12.47; Si81 4.78 12.03 12.99; O85 6.61 13.88 12.85; F111 3.79 10.87 13.49; F112 5.50 12.30 14.37; H113 8.13 13.16 15.55; O114 8.11 14.01 15.10; H115 7.00 13.88 13.75; H116 9.03 14.18 14.82"}, "notes_on_the_results": {"doubts": ["The path's start lies 0.45 eV above the adsorbed complex. No path up to it was converged, so a higher saddle may lie there.", "Another proposed path, which might be lower, came to nothing in DFT. What stays took another site."]}, "run_times": ["search for the lowest product with the learned potential PET-MAD and D3(BJ), 2 runs (113 to 116 atoms): 507 to 586 s each on 16 vCPUs (AMD EPYC).", "search for the step's paths with the learned potential PET-MAD and D3(BJ) (116 atoms): 5,044 s on 16 vCPUs (AMD EPYC).", "starts for a second search with the learned potential PET-MAD and D3(BJ) (116 atoms): 324 s on 8 vCPUs (AMD EPYC).", "searches for saddles and their ends with a learned potential, and not DFT (116 atoms): 419 s on one shared H100.", "single points on a second search's paths with the learned potential PET-MAD and D3(BJ) (116 atoms): 337 s on 4 vCPUs (AMD EPYC).", "first guesses at the step's saddles with the learned potential PET-MAD and D3(BJ) (113 atoms): 439 s on 16 vCPUs (AMD EPYC).", "relaxations with a learned potential, and not DFT (113 atoms): 49 s on one shared H100.", "checks of the proposed structures with the learned potential PET-MAD and D3(BJ) (113 atoms): 23 s on 8 vCPUs (AMD EPYC).", "search for adsorbed complexes with the learned potential PET-MAD and D3(BJ), 2 runs (116 atoms): 630 to 910 s each on 16 vCPUs (AMD EPYC, Intel Xeon).", "single points of a molecule or a capped cluster in HSE06-D3(BJ), ωB97M-V, r²SCAN+rVV10, in a triple-zeta basis, in PySCF, 8 runs (2 to 16 atoms): 7 to 117 s each on 8 vCPUs (AMD EPYC).", "CCSD(T) of a molecule or a capped cluster in a triple-zeta basis, with MP2 in a quadruple-zeta one, in PySCF, 4 runs (2 to 11 atoms): 6 to 131 s each on 8 vCPUs (AMD EPYC).", "CCSD(T) of a molecule or a capped cluster in a triple-zeta basis, with MP2 in a quadruple-zeta one, in PySCF, 4 runs (13 to 16 atoms): 195 to 634 s each on 16 vCPUs (AMD EPYC)."]}